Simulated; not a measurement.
{"formula": "CaY2Sc", "space_group": "P4/mmm", "property": "relaxed structure and formation energy", "method": {"name": "r²SCAN", "program": "dft", "known_error": "On alloys and other crystals with few anions or none in our tests, it missed measured formation enthalpies by 0.05 eV per atom and volumes by 1.5% on average. Its competing phases and elements may have used any of our builds. Put on one zero, their energies agreed within 0.13 meV per atom in nine of ten, but about one magnetic run in fifty ended in another state."}, "notes": ["A learned potential took the relaxation's first steps, and DFT finished it. No distortion of lower symmetry was looked for, except any that an order of spins or orbitals brings, so the crystal may be unstable against one.", "The hull is built from a list of measured and predicted phases of these elements, in the same method. Most of those were relaxed by a learned potential and then loosely by DFT, which in a few left the potential's cell as it was.", "In our tests the cohesive energies of 22 transition metals missed by 0.4 eV per atom on average, and a compound carries its elements' errors in proportion.", "The states at the Fermi level are averaged over about 0.1 eV.", "Our list of phases has no other structure of this formula, so none was compared."], "caution": "Some of these results are doubtful; see the notes after them.", "structure": {"cell": {"a": 3.712, "c": 9.77}, "sites": [["Ca", "1a", 0, 0, 0], ["Y", "2h", 0.5, 0.5, 0.2907], ["Sc", "1b", 0, 0, 0.5]], "relaxed_in": "r²SCAN", "before_relaxation": {"source": "a calculated one from the Alexandria database", "space_group": "P4/mmm", "cell": {"a": 3.854, "c": 8.866}, "sites": [["Ca", "1a", 0, 0, 0], ["Y", "2h", 0.5, 0.5, 0.2955], ["Sc", "1b", 0, 0, 0.5]]}}, "values": {"formation_energy_eV_per_atom": 0.075, "energy_above_hull_meV_per_atom": 75, "cohesive_energy_eV_per_atom": 3.51, "band_gap_eV": 0.0, "states_at_fermi_level_per_eV_per_atom": 0.46, "unenhanced_sommerfeld_coefficient_mJ_per_K2_per_mol_of_atoms": 1.07, "density_g_per_cm3": 3.24, "volume_Å3_per_atom": 33.65, "magnetic_order": "antiferromagnetic", "kind_of_order_is_decided_in_this_method": true, "net_moment_μB_per_formula_unit": 0.0, "dimensions_of_bonding": 3, "is_polar": false, "nearest_neighbours_Å": {"Y–Sc": 3.33, "Ca–Ca": 3.71}, "neighbours": {"Ca": "4 Ca at 3.71 Å and 8 Y at 3.87 Å [cuboctahedron]", "Y": "4 Sc at 3.33 Å, 4 Y at 3.71 Å and 4 Ca at 3.87 Å", "Sc": "8 Y at 3.33 Å and 4 Sc at 3.71 Å [distorted cuboctahedron]"}, "lowest_mixture_of_other_formulas": [{"formula": "Y", "share_of_atoms": 0.5}, {"formula": "Ca", "share_of_atoms": 0.25}, {"formula": "Sc", "share_of_atoms": 0.25}], "energy_above_that_mixture_meV_per_atom": 75}, "notes_on_the_results": {"notes": ["The formation energy is relative to fcc Ca, hcp Y (ferromagnetic in r²SCAN, unlike the real metal; the moments lower that metal by about 40 meV per Y atom) and hcp Sc (ferromagnetic in r²SCAN, unlike the real metal; the moments lower that metal by about 40 meV per Sc atom).", "DFT often gives a metal weak moments that the real one lacks, so this one's may not be real."]}, "run_times": {"relaxation_and_ground_state": ["The learned potential PET-MAD, first guess at the structure, which DFT may not use (4 atoms): 13 s on 4 vCPUs (AMD EPYC).", "r²SCAN single point, 23 runs: from 6 s (4 atoms, 256 k-points, light settings) to 33 s (8 atoms, 128 k-points, spin-polarised, light settings) on 4 vCPUs (AMD EPYC), summing to 6.2 min.", "r²SCAN relaxation, 6 runs (4 atoms, 294 k-points): from 10 s (2 steps) to 56 s (spin-polarised, 6 steps) on 4 vCPUs (AMD EPYC), summing to 2.6 min.", "r²SCAN relaxation, 3 runs (4 atoms, 1,568 k-points): from 9 s (4 steps) to 44 s (spin-polarised, 5 steps) on 16 vCPUs (AMD EPYC), summing to 66 s.", "r²SCAN single point with band energies (4 atoms, 1,568 k-points, bands at 164 k-points, spin-polarised): 25 s on 16 vCPUs (AMD EPYC).", "Together these used 60 vCPU-minutes."]}}